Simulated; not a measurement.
{"formula": "ZnSnP2", "space_group": "I-42d", "property": "surface energy and band edges", "of": {"face": "(1 0 1)", "terminations": ["P, with Zn at 0.63 Å beneath it as cut", "Zn, with P at 0.52 Å beneath it as cut"]}, "method": {"name": "r²SCAN on a slab", "program": "dft"}, "notes": ["The cut breaks 8.4 Zn–P (2.38 Å) and 2.8 Sn–P (2.52 Å) bonds per nm², for the two new faces together.", "The slab's two sides differ, so its energy and stress are their means, and any pair of numbers is in the order of the terminations.", "The slab is bare and stoichiometric. A learned potential (PET-OMat) chose its cut.", "The values leave out spin–orbit coupling.", "The remaining notes are on the crystal's structure and ground state.", "The gap in r²SCAN is typically 20 to 30% too narrow, by our tests."], "caution": "Some of these results are doubtful; see the notes after them.", "values": {"mean_surface_energy_J_per_m2": null, "ionisation_energy_eV": null, "electron_affinity_eV": null}, "structure": {"cell": {"a": 5.651, "c": 11.324}, "sites": [["Zn", "4a", 0, 0, 0], ["Sn", "4b", 0, 0, 0.5], ["P", "8d", 0.2283, 0.25, 0.125]], "relaxed_in": "r²SCAN", "starting_structure": "a calculated one from the Materials Project", "slab": {"atoms": 64, "thickness_A": 20.2, "surface_cell": {"a": 6.93, "b": 10.58, "gamma": 102.7}}}, "ground_state": {"method": "r²SCAN", "program": "dft", "energy_above_hull_meV_per_atom": 0, "magnetic_order": "none"}, "notes_on_the_results": {"notes": ["As cut, the slab has an electric field inside, from a polar cut or from charge that passes between its sides, and it wasn't relaxed. Another termination of this face needn't have one. Such a field tilts a slab's levels, and makes its energy depend on its thickness. So its figures are unreliable, and none is given as a value."], "on_the_method": {"known_error": "None applies, since it gives no value."}}, "run_times": {"this_property": ["The learned potential PET-OMat, screening and relaxations of candidate slabs, 4 runs (at most 128 atoms): from 37 s (1 face) to 5.4 min (13 faces) on 16 vCPUs (AMD EPYC), summing to 8.3 min.", "r²SCAN relaxation in a fixed cell, 9 runs (cell with vacuum): from 29 s (24 atoms, 9 k-points, 4 steps) to 27 min (64 atoms, 24 k-points, 8 steps) on 16 vCPUs, summing to 70 min.", "r²SCAN single point, 5 runs: from 16 s (8 atoms, 63 k-points) to 78 s (16 atoms, 90 k-points) on 4 vCPUs (Intel Xeon), summing to 4.3 min.", "r²SCAN single point, 18 runs: from 21 s (48 atoms, 6 k-points, cell with vacuum) to 17 min (64 atoms, 48 k-points, cell with vacuum) on 16 vCPUs, summing to 56 min.", "r²SCAN single point with band energies, 3 runs (cell with vacuum): from 73 s (40 atoms, 9 k-points, bands at 20 k-points) to 5.7 min (64 atoms, 15 k-points, bands at 17 k-points) on 16 vCPUs (AMD EPYC), summing to 11 min.", "r²SCAN single point with band energies (8 atoms, 75 k-points, bands at 1 k-point): 11 s on 4 vCPUs (Intel Xeon).", "HSE06 single point with band energies (8 atoms, 75 k-points, bands at 2 k-points): 34 s on 16 vCPUs (AMD EPYC).", "HSE06 single point, 4 runs (cell with vacuum): from 4.5 min (24 atoms, 4 k-points) to 31 min (48 atoms, 6 k-points) on 16 vCPUs, summing to 77 min.", "Together these used 60 vCPU-hours.", "These runs were for 5 cuts of its faces together."]}}